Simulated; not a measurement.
{"formula": "Ba3PbCl8", "space_group": "I4/mmm", "property": "relaxed structure and formation energy", "method": {"name": "r²SCAN+rVV10", "program": "dft"}, "notes": ["A learned potential took the relaxation's first steps, and DFT finished it. No distortion of lower symmetry was looked for, except any that an order of spins or orbitals brings, so the crystal may be unstable against one.", "The values with spin–orbit coupling rest on a further run, with no atom moved. All the others leave it out. In our tests on four compounds of Pb, formation energies lay 0.12 eV per atom below measured enthalpies on average without the coupling, and 0.03 below with it.", "The hull is built from a list of measured and predicted phases of these elements, in the same method. Most of those were relaxed by a learned potential and then loosely by DFT, which in a few left the potential's cell as it was.", "Without spin–orbit coupling, which lowers free atoms of Tl, Pb, Bi and Po, the cohesive energy is too high.", "A label such as Ba1 counts that element's sites, in the structure's order.", "The formation energy is relative to bcc Ba, fcc Pb and Cl₂ molecules.", "Our list of phases has no other structure of this formula, so none was compared.", "Without spin–orbit coupling, the gap in r²SCAN+rVV10 of a halide of Tl or Pb is typically about 10% too narrow.", "With spin–orbit coupling a gap in r²SCAN+rVV10 is usually too narrow, so it needn't be nearer the real one than the gap without."], "structure": {"cell": {"a": 7.208, "c": 14.403}, "sites": [["Ba", "2a", 0, 0, 0], ["Ba", "4d", 0, 0.5, 0.25], ["Pb", "2b", 0, 0, 0.5], ["Cl", "16m", 0.2442, 0.2442, 0.3776]], "relaxed_in": "r²SCAN+rVV10", "before_relaxation": {"source": "a calculated one, made by putting other elements into a structure from the Materials Project or the Crystallography Open Database and relaxing it with the learned potential PET-OMat", "space_group": "I4/mmm", "cell": {"a": 7.321, "c": 14.632}, "sites": [["Ba", "2a", 0, 0, 0], ["Ba", "4d", 0, 0.5, 0.25], ["Pb", "2b", 0, 0, 0.5], ["Cl", "16m", 0.2439, 0.2439, 0.3775]]}}, "values": {"formation_energy_eV_per_atom": -2.613, "energy_above_hull_meV_per_atom": 26, "cohesive_energy_eV_per_atom": 4.3, "band_gap_eV": 4.81, "gap_is_direct": false, "least_direct_gap_eV": 5.06, "density_g_per_cm3": 4.01, "volume_Å3_per_atom": 31.18, "magnetic_order": "none", "formation_energy_with_spin_orbit_eV_per_atom": -2.585, "band_gap_with_spin_orbit_eV": 4.0, "least_direct_gap_with_spin_orbit_eV": 4.22, "dimensions_of_bonding": 3, "is_polar": false, "nearest_neighbours_Å": {"Pb–Cl": 3.05, "Ba–Cl": 3.14}, "neighbours": {"Ba1": "8 Cl at 3.15 Å [BaCl₈ cube]", "Ba2": "8 Cl at 3.14 Å [BaCl₈ cube]", "Pb": "8 Cl at 3.05 Å [PbCl₈ cube]", "Cl": "1 Pb at 3.05 Å and 3 Ba (2 at 3.14 and 1 at 3.15 Å)"}, "lowest_mixture_of_other_formulas": [{"formula": "BaCl2", "space_group": "Pnma", "share_of_atoms": 0.75, "formation_energy_eV_per_atom": -3.03, "structure_is_from": "the Materials Project"}, {"formula": "PbCl2", "space_group": "Pnma", "share_of_atoms": 0.25, "formation_energy_eV_per_atom": -1.464, "structure_is_from": "the Materials Project"}], "energy_above_that_mixture_meV_per_atom": 26}, "notes_on_the_results": {"notes": ["Through its 8 Cl, each Ba shares edges with 8 Ba and 4 Pb. Through its 8 Cl, Pb shares edges with 12 Ba.", "No moments survive from a start with parallel spins.", "The band gap is indirect, from the zone-boundary point k = (0.5, 0.5, 0.5) to the zone-boundary point k = (0.5, 0, 0.5). The least direct gap lies at the zone-boundary point k = (0.5, 0, 0.5). Here k is in the reciprocal axes of the conventional cell."], "on_the_method": {"known_error": "On compounds with a large volume per atom in our tests, it missed measured formation enthalpies by 0.06 eV per atom and volumes by 1.7% on average. Its competing phases and elements may have used any of our builds. Put on one zero, their energies agreed within 0.13 meV per atom in nine of ten, but about one magnetic run in fifty ended in another state."}}, "run_times": {"relaxation_and_ground_state": ["r²SCAN+rVV10 single point, 2 runs (12 atoms): 9 s (16 k-points) and 16 s (32 k-points, spin-polarised) on 4 vCPUs (Intel Xeon).", "r²SCAN+rVV10 relaxation (12 atoms, 32 k-points, 5 steps): 24 s on 4 vCPUs (Intel Xeon).", "r²SCAN+rVV10 relaxation (12 atoms, 5×5×5 k-mesh, 2 steps): 10 s on 16 vCPUs (Intel Xeon).", "r²SCAN+rVV10 single point with band energies, 2 runs (12 atoms, 32 k-points): 8 s (bands at 42 k-points) and 8 s (bands at 54 k-points) on 16 vCPUs.", "r²SCAN+rVV10 single point with band energies (12 atoms, 32 k-points, bands at 5 k-points): 9 s on 4 vCPUs (Intel Xeon).", "r²SCAN+rVV10+SOC single point with band energies, 2 runs (12 atoms, 16 k-points): 6 s (bands at 8 k-points) and 18 s (with a search for the band edges over many further k-points) on 16 vCPUs (AMD EPYC).", "Together these used 17 vCPU-minutes."]}}